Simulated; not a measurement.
{"formula": "Ta3MoCr8", "space_group": "P3m1", "property": "relaxed structure and formation energy", "method": {"name": "r²SCAN", "program": "dft", "known_error": "On alloys and other crystals with few anions or none in our tests, it missed measured formation enthalpies by 0.05 eV per atom and volumes by 1.5% on average. Its competing phases and elements may have used any of our builds. Put on one zero, their energies agreed within 0.13 meV per atom in nine of ten, but about one magnetic run in fifty ended in another state."}, "notes": ["A learned potential took the relaxation's first steps, and DFT finished it. No distortion of lower symmetry was looked for, except any that an order of spins or orbitals brings, so the crystal may be unstable against one.", "The values with spin–orbit coupling rest on a further run, with no atom moved. All the others leave it out.", "The hull is built from a list of measured and predicted phases of these elements, in the same method. Most of those were relaxed by a learned potential and then loosely by DFT, which in a few left the potential's cell as it was.", "In our tests the cohesive energies of 22 transition metals missed by 0.4 eV per atom on average, and a compound carries its elements' errors in proportion.", "The states at the Fermi level are averaged over about 0.1 eV.", "A label such as Ta1 counts that element's sites, in the structure's order.", "The formation energy is relative to bcc Ta, bcc Mo and antiferromagnetic bcc Cr.", "Our list of phases has no other structure of this formula, so none was compared.", "r²SCAN puts the magnetic metals Cr, Fe and Co too low in energy beside many of their compounds, so one that has been made can seem unstable, most of all where that element is among its competing phases. In our tests, the formation energies of CoSb, Co₂P, Zr₂Co, HfCo₂, FeGe, FeSi and Cr₃Si lay about 0.1 to 0.2 eV per atom above measured ones, but those of Pt's alloys with Cr or Fe (CrPt₃, FePt, FePt₃ and Fe₃Pt) lay about as far below."], "values": {"formation_energy_eV_per_atom": 0.138, "energy_above_hull_meV_per_atom": 179, "cohesive_energy_eV_per_atom": 4.65, "band_gap_eV": 0.0, "states_at_fermi_level_per_eV_per_atom": 1.0, "unenhanced_sommerfeld_coefficient_mJ_per_K2_per_mol_of_atoms": 2.35, "density_g_per_cm3": 10.82, "volume_Å3_per_atom": 13.5, "magnetic_order": "none", "formation_energy_with_spin_orbit_eV_per_atom": 0.133, "band_gap_with_spin_orbit_eV": 0.0, "states_at_fermi_level_with_spin_orbit_per_eV_per_atom": 1.0, "dimensions_of_bonding": 3, "is_polar": true, "nearest_neighbours_Å": {"Cr–Cr": 2.38, "Mo–Cr": 2.79, "Ta–Cr": 2.79}, "neighbours": {"Ta1": "12 Cr (3 at 2.79, 3 at 2.84 and 6 at 2.87 Å), 3 Mo at 2.94 Å and 1 Ta at 3.05 Å", "Ta2": "12 Cr (3 at 2.83, 3 at 2.84 and 6 at 2.86 Å) and 4 Ta (3 at 2.96 and 1 at 3.05 Å)", "Ta3": "12 Cr (6 at 2.84 and 6 at 2.85 Å), 3 Ta at 2.96 Å and 1 Mo at 3.03 Å", "Mo": "12 Cr (3 at 2.79, 3 at 2.84 and 6 at 2.86 Å) and 4 Ta (3 at 2.94 and 1 at 3.03 Å)", "Cr1": "6 Cr (3 at 2.44 and 3 at 2.47 Å) and 6 Ta at 2.84 Å [icosahedron]", "Cr2": "6 Cr (3 at 2.43 and 3 at 2.45 Å), 3 Mo at 2.84 Å and 3 Ta at 2.84 Å [icosahedron]", "Cr3": "6 Cr at 2.38 to 2.48 Å, 1 Mo at 2.79 Å and 5 Ta (1 at 2.84, 2 at 2.86 and 2 at 2.87 Å) [icosahedron]", "Cr4": "6 Cr at 2.38 to 2.47 Å, 4 Ta (1 at 2.79, 1 at 2.83 and 2 at 2.85 Å) and 2 Mo at 2.86 Å [icosahedron]"}, "lowest_mixture_of_other_formulas": [{"formula": "Cr", "share_of_atoms": 0.667}, {"formula": "Ta5Mo2", "space_group": "C2/m", "share_of_atoms": 0.292, "formation_energy_eV_per_atom": -0.141, "structure_is_from": "Alexandria"}, {"formula": "Ta", "space_group": "P-42_1m", "share_of_atoms": 0.042, "formation_energy_eV_per_atom": -0.01, "lies_below_the_elements_reference": true, "structure_is_from": "the Materials Project"}], "energy_above_that_mixture_meV_per_atom": 179}, "structure": {"cell": {"a": 4.851, "c": 7.947}, "sites": [["Ta", "1a", 0, 0, 0], ["Ta", "1a", 0, 0, 0.3832], ["Ta", "1b", "1/3", "2/3", 0.5054], ["Mo", "1b", "1/3", "2/3", 0.8864], ["Cr", "1c", "2/3", "1/3", 0.4454], ["Cr", "1c", "2/3", "1/3", 0.9421], ["Cr", "3d", 0.4966, 0.5034, 0.1927], ["Cr", "3d", 0.8365, 0.1635, 0.6948]], "relaxed_in": "r²SCAN", "before_relaxation": {"source": "a calculated one from the Alexandria database", "space_group": "P3m1", "cell": {"a": 4.877, "c": 8.001}, "sites": [["Ta", "1a", 0, 0, 0], ["Ta", "1a", 0, 0, 0.3826], ["Ta", "1b", "1/3", "2/3", 0.505], ["Mo", "1b", "1/3", "2/3", 0.8857], ["Cr", "1c", "2/3", "1/3", 0.445], ["Cr", "1c", "2/3", "1/3", 0.9423], ["Cr", "3d", 0.4966, 0.5034, 0.1924], ["Cr", "3d", 0.8366, 0.1634, 0.6945]]}}, "notes_on_the_results": {"notes": ["No lower state came from starting with parallel or opposed spins."]}, "run_times": {"relaxation_and_ground_state": ["The learned potential PET-OMat, first guess at the structure, which DFT may not use (12 atoms): 12 s on 4 vCPUs (AMD EPYC).", "r²SCAN single point, 18 runs (12 atoms): from 15 s (288 k-points, light settings) to 59 s (240 k-points, spin-polarised, light settings) on 4 vCPUs (AMD EPYC), summing to 12 min.", "r²SCAN single point, 7 runs: from 15 s (12 atoms, 800 k-points) to 2.1 min (24 atoms, 400 k-points, spin-polarised) on 16 vCPUs (AMD EPYC), summing to 7.1 min.", "r²SCAN relaxation, 3 runs (12 atoms): from 13 s (288 k-points, 5 steps) to 53 s (243 k-points, spin-polarised, 8 steps) on 16 vCPUs (AMD EPYC), summing to 2.0 min.", "r²SCAN single point (12 atoms, 240 k-points, spin-polarised, light settings): 5.8 min on 4 vCPUs (AMD EPYC).", "r²SCAN single point with band energies (12 atoms, 320 k-points, bands at 190 k-points): 16 s on 16 vCPUs (AMD EPYC).", "r²SCAN single point with density of states (12 atoms, 144 k-points, 1,152-point k-mesh for the density of states): 21 s on 16 vCPUs (AMD EPYC).", "r²SCAN+SOC single point with density of states (12 atoms, 144 k-points, 1,152-point k-mesh for the density of states): 45 s on 16 vCPUs (AMD EPYC).", "Together these used 4.0 vCPU-hours."]}}